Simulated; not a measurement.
{"material": "Ti₃Rh₅ on InGaP₂(001)", "family": "metallic compounds on III–V and II–VI semiconductors", "design": {"semiconductor": "InGaP2", "face": "(001)", "contact": "Ti3Rh5"}, "name": "Ti₃Rh₅ on InGaP₂(001)", "semiconductor": "InGaP2", "semiconductor_face": "(001)", "contact": "Ti3Rh5", "contact_structure": "relaxed from COD 1523696", "contact_space_group": "Pbam", "spin": "none, so any magnetic order is left out", "terminating_element": null, "segregated_element": null, "method": "Periodic cells of alternating semiconductor and contact, each with two interfaces and its own orientation of the contact, which takes the strain. The learned potential PET-MAD chose each cell's endings and arrangement. Our DFT code then relaxed all but the semiconductor's middle in r²SCAN (PAW, 480 eV). A barrier joins r²SCAN's Fermi level to the bulk's HSE06 band edges through the electrostatic potential in that middle, with spin–orbit coupling in the valence edge. It and the interface energy are means of the cell's two interfaces. The interface energy is against the bulk semiconductor and the strained contact, whose strain energy is the learned potential's, at the chemical potentials given, which are in the middle of any range that is left free, and against the pure element for any added atoms. That with no reservoir has each cell at the potentials that favour it least, of those that the two crystals allow with the difference between the two mixed elements held as given. A relaxation has settled once its forces are under 0.12 eV/Å and the next step promises under 0.03 eV, or once they are under 0.35 eV/Å and two steps have gained under 0.03 eV.", "check_against_measurements": {"summary": "This method failed its comparison with measurements on such contacts. Against 47 published barriers of cleanly laid contacts on III–V crystals, nearly all pure metals and two on an antimony-covered face, it was 0.30 eV off (root mean square), and 0.19 eV too low on average. The difference between two contacts on one crystal was 0.22 eV off, which is worse than the 0.17 eV of predicting none, though the difference between two semiconductors under one metal did beat that. These compounds, the ordered alloys and interface energies are unchecked. So these values are this method's, and aren't known to be a real contact's.", "properties": {}}, "notes": ["every interface is clean and at 0 K; the search lets the outer 3 to 4 Å of each crystal mix, which for a reactive metal can take up most or all of the contact, as that may be only 11 Å thick", "the search is short and can miss the lowest arrangement, and the barriers have no image lowering or band bending", "the k-mesh is shifted to leave out the zone's centre, so states at a band's very edge aren't sampled; a negative barrier means that the Fermi level lies in the band, and its size is rough", "VASP supplied the band edges' small steps from the k-mesh to the true extrema, and the spin–orbit shift", "the two mixed elements' chemical potentials differ as the energies of formation of InP and GaP do, or as nearly as the contact allows", "InGaP₂ is an ordered crystal, which stands for the alloy with equal parts"], "caution": "Some of these results are doubtful; see the notes after them.", "electron_barrier_eV": 0.72, "hole_barrier_eV": 1.01, "hse06_band_gap_eV": 1.73, "interface_energy_J_per_m2": 0.59, "interface_energy_with_no_reservoir_J_per_m2": 0.85, "values_are": "means over the cells", "cells_without_a_result": 0, "barrier_standard_error_eV": 0.16, "barrier_standard_error_is": "from the difference between a cell's two interfaces", "chemical_potentials_against_the_elements_eV": {"In": -0.35, "Ga": -0.64, "P": -0.35, "Ti": -1.12, "Rh": -0.67}, "cells": [{"contact_face": "(110)", "contact_strains_percent": [2.5, -2.6], "area_angstrom2": 96.1, "formula": "Ga24In24P54Rh56Ti33", "electron_barrier_eV": 0.69, "hole_barrier_eV": 1.04, "interface_energy_J_per_m2": 0.47, "rough_electron_barriers_at_the_semiconductors_upper_and_lower_faces_from_the_field_in_its_middle_eV": [0.52, 0.86], "k_mesh": [4, 2, 1], "largest_force_eV_per_angstrom": 0.085, "relaxation_settled": true, "thickest_mixed_layer_angstrom": 2.9, "contact_atoms": 89, "contact_atoms_over_3.6_angstrom_from_the_semiconductors": 42, "structure_from_the_learned_potential": {"lattice_angstrom": [[8.004, 0.0, 0.0], [0.0, 12.006, 0.0], [-3.195, -5.37, 36.946]], "species": ["Rh", "Rh", "Ti", "Ti", "Rh", "Rh", "Rh", "Rh", "P", "Ti", "Ti", "Ti", "Ti", "Ti", "Ti", "Rh", "Rh", "Rh", "P", "Rh", "Rh", "Rh", "P", "P", "P", "P", "Rh", "Rh", "In", "In", "In", "In", "In", "In", "P", "P", "P", "P", "P", "P", "Ga", "Ga", "Ga", "Ga", "Ga", "Ga", "P", "P", "P", "P", "P", "P", "In", "In", "In", "In", "In", "In", "P", "P", "P", "P", "P", "P", "Ga", "Ga", "Ga", "Ga", "Ga", "Ga", "P", "P", "P", "P", "P", "P", "In", "In", "In", "In", "In", "In", "P", "P", "P", "P", "P", "P", "Ga", "Ga", "Ga", "Ga", "Ga", "Ga", "P", "P", "P", "P", "P", "P", "In", "In", "In", "In", "In", "In", "P", "P", "P", "P", "P", "P", "Ga", "Ga", "Ga", "Ga", "Ga", "Ti", "Ga", "P", "Rh", "P", "P", "P", "P", "Rh", "Rh", "Rh", "Rh", "Ti", "Rh", "Rh", "Ti", "Rh", "Ti", "Ti", "Ti", "P", "Ti", "Rh", "Rh", "Rh", "Rh", "Ti", "Ti", "Rh", "Rh", "Rh", "Rh", "Ti", "Ti", "Rh", "Rh", "Rh", "Rh", "Ti", "Ti", "Rh", "Rh", "Rh", "Rh", "Ti", "Ti", "Rh", "Rh", "Rh", "Rh", "Ti", "Ti", "Ti", "Ti", "Rh", "Rh", "Rh", "Rh", "Ti", "Ti", "Rh", "Rh", "Rh", "Rh", "Ti", "Ti", "Rh", "Rh", "Rh", "Rh", "Ti", "Ti", "Rh", "Rh"], "cartesian_positions_angstrom": [[8.006, 7.418, -15.021], [4.003, 7.41, -14.898], [8.005, 4.47, -14.538], [4.003, 4.96, -14.436], [6.058, 9.292, -14.348], [1.951, 9.296, -14.357], [8.006, 11.401, -13.951], [4.003, 11.237, -13.962], [3.999, 2.819, -13.354], [1.746, 6.618, -13.38], [6.258, 6.616, -13.383], [2.164, 0.987, -13.2], [5.841, 0.992, -13.2], [4.004, 8.911, -12.837], [8.007, 9.019, -12.759], [5.883, 4.079, -12.272], [2.12, 4.08, -12.272], [8.003, 2.142, -13.007], [8.004, 5.028, -12.198], [4.0, 6.433, -12.14], [6.029, 10.677, -12.062], [1.98, 10.67, -12.063], [8.008, -0.028, -11.745], [4.004, 11.693, -11.616], [2.089, 8.142, -11.374], [5.914, 8.145, -11.377], [3.997, 1.906, -11.275], [7.999, 7.037, -11.036], [6.269, 2.449, -10.116], [1.718, 2.447, -10.126], [5.814, 5.588, -10.018], [2.191, 5.588, -10.017], [5.997, 10.066, -9.555], [2.01, 10.064, -9.554], [3.996, 2.015, -8.603], [0.001, 5.994, -8.529], [8.002, 2.018, -8.35], [4.003, 5.978, -8.297], [0.001, 9.992, -8.114], [4.004, 10.011, -8.103], [0.004, 0.048, -6.945], [0.001, 4.037, -7.066], [0.002, 7.871, -7.028], [4.005, 12.16, -7.081], [4.003, 3.936, -7.103], [4.004, 7.939, -6.938], [5.979, 0.034, -5.714], [6.0, 3.995, -5.749], [6.027, 7.979, -5.698], [2.033, 12.04, -5.713], [2.008, 3.996, -5.75], [1.982, 7.979, -5.699], [6.003, 10.005, -4.164], [6.003, 2.001, -4.164], [6.003, 6.003, -4.164], [2.001, 10.005, -4.164], [2.001, 2.001, -4.164], [2.001, 6.003, -4.164], [8.004, 10.005, -2.616], [0.0, 2.001, -2.616], [0.0, 6.003, -2.616], [4.002, 10.005, -2.616], [4.002, 2.001, -2.616], [4.002, 6.003, -2.616], [0.0, 0.0, -1.308], [0.0, 4.002, -1.308], [0.0, 8.004, -1.308], [4.002, 12.006, -1.308], [4.002, 4.002, -1.308], [4.002, 8.004, -1.308], [6.003, 0.0, 0.0], [6.003, 4.002, 0.0], [6.003, 8.004, 0.0], [2.001, 12.006, 0.0], [2.001, 4.002, 0.0], [2.001, 8.004, 0.0], [6.003, 10.005, 1.549], [6.003, 2.001, 1.549], [6.003, 6.003, 1.549], [2.001, 10.005, 1.549], [2.001, 2.001, 1.549], [2.001, 6.003, 1.549], [8.004, 10.005, 3.098], [0.0, 2.001, 3.098], [0.0, 6.003, 3.098], [4.002, 10.005, 3.098], [4.002, 2.001, 3.098], [4.002, 6.003, 3.098], [0.0, 0.0, 4.406], [0.0, 4.002, 4.406], [0.0, 8.004, 4.406], [4.002, 12.006, 4.406], [4.002, 4.002, 4.406], [4.002, 8.004, 4.406], [5.976, 0.016, 5.739], [6.02, 3.919, 5.756], [6.012, 7.978, 5.656], [1.985, 12.039, 5.739], [2.024, 3.945, 5.755], [1.993, 8.072, 5.698], [2.18, 6.038, 7.136], [6.23, 5.988, 7.161], [5.897, 9.956, 7.182], [1.803, 10.06, 7.29], [5.893, 1.946, 7.409], [1.989, 1.963, 7.394], [0.235, 6.096, 8.719], [3.89, 9.941, 8.716], [4.217, 6.082, 8.648], [7.773, 10.169, 8.832], [7.957, 1.999, 9.048], [3.934, 2.043, 9.213], [3.73, 4.286, 9.991], [7.758, 4.196, 10.058], [-0.011, 8.129, 9.96], [4.019, 7.992, 9.962], [6.959, 0.051, 10.392], [1.887, 1.312, 10.885], [4.422, 10.757, 10.884], [2.657, 7.291, 11.729], [4.608, 1.177, 11.439], [6.779, 7.27, 11.771], [4.911, 3.49, 11.935], [0.825, 11.306, 11.931], [0.966, 3.227, 12.059], [6.886, 4.724, 12.264], [2.84, 4.813, 12.254], [4.767, 8.736, 12.378], [0.774, 8.934, 12.338], [0.807, 6.279, 13.174], [6.606, 11.028, 12.754], [2.966, 11.048, 12.869], [4.794, 6.272, 13.115], [0.837, 1.096, 13.441], [6.647, 2.321, 13.561], [3.043, 2.351, 13.573], [6.826, 8.596, 13.94], [4.812, 0.476, 13.692], [2.773, 8.567, 13.954], [4.833, 4.053, 14.278], [0.821, 3.913, 14.244], [6.842, 5.97, 14.701], [2.787, 5.965, 14.719], [0.79, 10.768, 14.709], [4.801, 10.426, 14.995], [4.81, 7.866, 15.286], [0.799, 7.933, 15.304], [2.869, 0.372, 15.352], [6.743, 0.332, 15.305], [4.823, 1.948, 16.102], [0.806, 1.931, 16.065], [2.832, 3.628, 16.17], [6.806, 3.643, 16.166], [2.766, 9.697, 16.311], [6.838, 9.684, 16.323], [4.808, 5.47, 16.425], [0.811, 5.469, 16.391], [2.811, 7.039, 17.142], [6.806, 7.026, 17.136], [4.809, 11.506, 17.281], [0.805, 11.516, 17.171], [4.805, 8.732, 17.815], [0.811, 8.733, 17.82], [2.8, 1.447, 17.886], [6.82, 1.447, 17.859], [4.817, 3.461, 18.227], [0.81, 3.47, 18.2], [2.781, 10.971, 18.668], [6.834, 10.969, 18.669], [2.812, 4.959, 18.643], [6.81, 4.964, 18.647], [4.809, 6.457, 19.096], [0.81, 6.436, 19.069], [2.797, 8.464, 19.462], [6.822, 8.464, 19.451], [4.813, 1.163, 19.494], [0.805, 1.192, 19.532], [4.809, 10.39, 20.052], [0.807, 10.451, 20.097], [2.794, 2.884, 20.169], [6.83, 2.872, 20.163], [4.813, 4.455, 20.886], [0.807, 4.411, 20.87], [2.798, 6.245, 21.107], [6.822, 6.255, 21.109], [2.841, 0.258, 21.042], [6.777, 0.253, 21.048], [4.807, 8.008, 21.281], [0.809, 7.934, 21.191], [2.701, 9.59, 22.018], [6.911, 9.581, 22.014]]}, "structure_relaxed_in_r2scan": {"lattice_angstrom": [[8.004, 0.0, 0.0], [0.0, 12.006, 0.0], [-3.189, -5.402, 36.963]], "species": ["Rh", "Rh", "Ti", "Ti", "Rh", "Rh", "Rh", "Rh", "P", "Ti", "Ti", "Ti", "Ti", "Ti", "Ti", "Rh", "Rh", "Rh", "P", "Rh", "Rh", "Rh", "P", "P", "P", "P", "Rh", "Rh", "In", "In", "In", "In", "In", "In", "P", "P", "P", "P", "P", "P", "Ga", "Ga", "Ga", "Ga", "Ga", "Ga", "P", "P", "P", "P", "P", "P", "In", "In", "In", "In", "In", "In", "P", "P", "P", "P", "P", "P", "Ga", "Ga", "Ga", "Ga", "Ga", "Ga", "P", "P", "P", "P", "P", "P", "In", "In", "In", "In", "In", "In", "P", "P", "P", "P", "P", "P", "Ga", "Ga", "Ga", "Ga", "Ga", "Ga", "P", "P", "P", "P", "P", "P", "In", "In", "In", "In", "In", "In", "P", "P", "P", "P", "P", "P", "Ga", "Ga", "Ga", "Ga", "Ga", "Ti", "Ga", "P", "Rh", "P", "P", "P", "P", "Rh", "Rh", "Rh", "Rh", "Ti", "Rh", "Rh", "Ti", "Rh", "Ti", "Ti", "Ti", "P", "Ti", "Rh", "Rh", "Rh", "Rh", "Ti", "Ti", "Rh", "Rh", "Rh", "Rh", "Ti", "Ti", "Rh", "Rh", "Rh", "Rh", "Ti", "Ti", "Rh", "Rh", "Rh", "Rh", "Ti", "Ti", "Rh", "Rh", "Rh", "Rh", "Ti", "Ti", "Ti", "Ti", "Rh", "Rh", "Rh", "Rh", "Ti", "Ti", "Rh", "Rh", "Rh", "Rh", "Ti", "Ti", "Rh", "Rh", "Rh", "Rh", "Ti", "Ti", "Rh", "Rh"], "cartesian_positions_angstrom": [[8.004, 7.416, -15.051], [4.002, 7.395, -14.988], [8.004, 4.489, -14.534], [4.001, 4.928, -14.441], [6.032, 9.277, -14.387], [1.973, 9.278, -14.391], [8.003, 11.389, -14.014], [4.002, 11.173, -13.976], [4.002, 2.76, -13.384], [1.701, 6.591, -13.336], [6.303, 6.591, -13.337], [2.183, 0.988, -13.264], [5.821, 0.988, -13.264], [4.002, 8.827, -12.865], [8.006, 8.976, -12.789], [5.892, 4.028, -12.285], [2.113, 4.027, -12.287], [8.003, 2.137, -12.983], [8.004, 4.978, -12.174], [4.001, 6.396, -12.219], [6.011, 10.684, -12.094], [1.994, 10.684, -12.095], [8.004, -0.098, -11.8], [4.003, 11.753, -11.673], [2.038, 8.194, -11.39], [5.967, 8.196, -11.392], [4.001, 1.957, -11.238], [8.003, 6.96, -11.028], [6.291, 2.392, -10.147], [1.709, 2.39, -10.152], [5.79, 5.591, -10.052], [2.214, 5.589, -10.053], [5.997, 10.091, -9.573], [2.008, 10.092, -9.574], [4.0, 2.018, -8.583], [0.0, 6.01, -8.529], [8.004, 2.006, -8.355], [4.002, 5.982, -8.29], [0.001, 10.004, -8.122], [4.002, 10.009, -8.108], [0.0, 0.043, -6.935], [0.0, 4.054, -7.087], [0.001, 7.878, -7.037], [4.002, 12.157, -7.087], [4.002, 3.924, -7.1], [4.002, 7.942, -6.935], [5.975, 0.032, -5.707], [6.002, 3.998, -5.746], [6.025, 7.984, -5.694], [2.03, 12.038, -5.706], [2.002, 3.998, -5.746], [1.98, 7.984, -5.694], [6.003, 10.005, -4.164], [6.003, 2.001, -4.164], [6.003, 6.003, -4.164], [2.001, 10.005, -4.164], [2.001, 2.001, -4.164], [2.001, 6.003, -4.164], [8.004, 10.005, -2.616], [0.0, 2.001, -2.616], [0.0, 6.003, -2.616], [4.002, 10.005, -2.616], [4.002, 2.001, -2.616], [4.002, 6.003, -2.616], [0.0, 0.0, -1.308], [0.0, 4.002, -1.308], [0.0, 8.004, -1.308], [4.002, 12.006, -1.308], [4.002, 4.002, -1.308], [4.002, 8.004, -1.308], [6.003, 0.0, 0.0], [6.003, 4.002, 0.0], [6.003, 8.004, 0.0], [2.001, 12.006, 0.0], [2.001, 4.002, 0.0], [2.001, 8.004, 0.0], [6.003, 10.005, 1.549], [6.003, 2.001, 1.549], [6.003, 6.003, 1.549], [2.001, 10.005, 1.549], [2.001, 2.001, 1.549], [2.001, 6.003, 1.549], [8.004, 10.005, 3.098], [0.0, 2.001, 3.098], [0.0, 6.003, 3.098], [4.002, 10.005, 3.098], [4.002, 2.001, 3.098], [4.002, 6.003, 3.098], [0.0, 0.0, 4.406], [0.0, 4.002, 4.406], [0.0, 8.004, 4.406], [4.002, 12.006, 4.406], [4.002, 4.002, 4.406], [4.002, 8.004, 4.406], [5.975, 0.016, 5.735], [6.02, 3.941, 5.746], [6.01, 7.988, 5.66], [1.98, 12.049, 5.736], [2.026, 3.953, 5.763], [1.991, 8.073, 5.7], [2.19, 6.045, 7.162], [6.245, 6.0, 7.18], [5.861, 9.961, 7.197], [1.757, 10.071, 7.289], [5.878, 1.965, 7.388], [1.98, 1.967, 7.414], [0.241, 6.113, 8.74], [3.836, 9.974, 8.713], [4.234, 6.086, 8.669], [7.738, 10.178, 8.841], [7.931, 2.021, 9.035], [3.966, 2.023, 9.217], [3.708, 4.261, 9.993], [7.706, 4.195, 10.056], [-0.006, 8.152, 9.986], [4.008, 8.023, 9.958], [6.938, 0.084, 10.413], [1.833, 1.398, 10.799], [4.442, 10.809, 10.86], [2.656, 7.282, 11.724], [4.67, 1.196, 11.406], [6.795, 7.249, 11.783], [4.903, 3.536, 12.014], [0.889, 11.335, 11.881], [0.965, 3.216, 12.098], [6.894, 4.735, 12.265], [2.832, 4.844, 12.226], [4.806, 8.753, 12.315], [0.814, 8.957, 12.332], [0.801, 6.318, 13.245], [6.718, 10.952, 12.807], [2.971, 10.97, 12.878], [4.774, 6.301, 13.136], [0.804, 1.109, 13.39], [6.61, 2.309, 13.552], [3.077, 2.332, 13.518], [6.837, 8.588, 13.945], [4.798, 0.452, 13.654], [2.814, 8.58, 13.945], [4.848, 4.067, 14.358], [0.816, 3.923, 14.29], [6.833, 5.994, 14.732], [2.808, 5.991, 14.739], [0.807, 10.737, 14.668], [4.821, 10.451, 14.993], [4.822, 7.884, 15.338], [0.818, 7.961, 15.346], [2.83, 0.331, 15.303], [6.771, 0.308, 15.277], [4.817, 1.94, 16.058], [0.815, 1.937, 16.042], [2.83, 3.646, 16.197], [6.82, 3.657, 16.201], [2.78, 9.703, 16.312], [6.852, 9.696, 16.321], [4.817, 5.496, 16.473], [0.818, 5.476, 16.422], [2.811, 7.047, 17.179], [6.823, 7.042, 17.177], [4.817, 11.508, 17.238], [0.809, 11.504, 17.128], [4.81, 8.741, 17.844], [0.816, 8.729, 17.86], [2.804, 1.402, 17.849], [6.829, 1.402, 17.832], [4.822, 3.408, 18.209], [0.814, 3.422, 18.188], [2.787, 10.962, 18.673], [6.839, 10.961, 18.67], [2.818, 4.926, 18.646], [6.813, 4.937, 18.65], [4.814, 6.463, 19.119], [0.815, 6.44, 19.09], [2.807, 8.465, 19.49], [6.82, 8.466, 19.484], [4.817, 1.134, 19.484], [0.81, 1.148, 19.501], [4.813, 10.374, 20.083], [0.811, 10.425, 20.124], [2.806, 2.834, 20.131], [6.827, 2.827, 20.127], [4.816, 4.398, 20.886], [0.812, 4.371, 20.836], [2.797, 6.202, 21.096], [6.834, 6.209, 21.097], [2.842, 0.218, 21.075], [6.784, 0.215, 21.078], [4.813, 7.97, 21.282], [0.814, 7.912, 21.239], [2.736, 9.602, 22.013], [6.892, 9.598, 22.012]]}}, {"contact_face": "(010)", "contact_strains_percent": [5.4, 3.3], "area_angstrom2": 96.1, "formula": "Ga24In24P54Rh78Ti48", "electron_barrier_eV": 0.75, "hole_barrier_eV": 0.98, "interface_energy_J_per_m2": 0.7, "rough_electron_barriers_at_the_semiconductors_upper_and_lower_faces_from_the_field_in_its_middle_eV": [0.48, 1.03], "k_mesh": [6, 2, 1], "largest_force_eV_per_angstrom": 0.095, "relaxation_settled": true, "thickest_mixed_layer_angstrom": 0.8, "contact_atoms": 126, "contact_atoms_over_3.6_angstrom_from_the_semiconductors": 89, "structure_from_the_learned_potential": {"lattice_angstrom": [[4.002, 4.002, 0.0], [-12.006, 12.006, 0.0], [0.132, 1.972, 43.498]], "species": ["Rh", "Ti", "Rh", "Rh", "Ti", "Ti", "Rh", "Ti", "Rh", "Rh", "Rh", "Ti", "Ti", "Ti", "Ti", "Rh", "P", "P", "P", "P", "Rh", "Rh", "Rh", "Rh", "P", "P", "In", "In", "In", "In", "In", "In", "P", "P", "P", "P", "P", "P", "Ga", "Ga", "Ga", "Ga", "Ga", "Ga", "P", "P", "P", "P", "P", "P", "In", "In", "In", "In", "In", "In", "P", "P", "P", "P", "P", "P", "Ga", "Ga", "Ga", "Ga", "Ga", "Ga", "P", "P", "P", "P", "P", "P", "In", "In", "In", "In", "In", "In", "P", "P", "P", "P", "P", "P", "Ga", "Ga", "Ga", "Ga", "Ga", "Ga", "P", "P", "P", "P", "P", "P", "In", "In", "In", "In", "In", "In", "P", "P", "P", "P", "P", "P", "Ga", "Ga", "Ga", "Ga", "Ga", "Ga", "Rh", "P", "P", "P", "P", "P", "P", "Rh", "Ti", "Ti", "Ti", "Ti", "Rh", "Rh", "Rh", "Rh", "Ti", "Ti", "Rh", "Rh", "Rh", "Ti", "Rh", "Ti", "Rh", "Rh", "Rh", "Rh", "Ti", "Ti", "Ti", "Ti", "Rh", "Rh", "Rh", "Rh", "Rh", "Rh", "Rh", "Rh", "Ti", "Ti", "Ti", "Ti", "Rh", "Rh", "Rh", "Rh", "Ti", "Ti", "Ti", "Ti", "Rh", "Rh", "Rh", "Rh", "Rh", "Rh", "Rh", "Rh", "Ti", "Ti", "Ti", "Ti", "Rh", "Rh", "Rh", "Rh", "Rh", "Rh", "Rh", "Rh", "Ti", "Ti", "Ti", "Ti", "Rh", "Rh", "Rh", "Rh", "Rh", "Rh", "Rh", "Rh", "Ti", "Ti", "Ti", "Ti", "Rh", "Rh", "Rh", "Rh", "Ti", "Ti", "Ti", "Ti", "Rh", "Rh", "Rh", "Rh", "Rh", "Rh", "Rh", "Rh", "Ti", "Ti", "Ti", "Ti", "Rh", "Rh", "Rh", "Rh"], "cartesian_positions_angstrom": [[-0.133, 7.876, -14.669], [-2.163, 5.876, -14.635], [2.717, 4.846, -14.497], [-3.096, 10.87, -14.436], [-8.107, 11.914, -14.325], [-5.131, 8.854, -14.388], [-6.104, 13.814, -14.24], [0.888, 2.906, -14.279], [-4.376, 6.498, -13.446], [-1.567, 3.496, -13.411], [-7.464, 9.541, -13.206], [-2.186, 8.723, -13.102], [0.512, 5.833, -13.083], [-8.034, 14.797, -12.907], [-5.27, 11.511, -12.854], [-10.089, 13.204, -12.537], [-0.378, 1.424, -12.517], [-9.398, 10.932, -12.23], [-3.702, 4.322, -12.404], [-6.775, 7.395, -12.161], [-1.996, 5.885, -12.08], [-4.996, 8.811, -11.936], [-7.453, 12.284, -11.912], [1.884, 4.096, -11.844], [-0.52, 4.117, -11.366], [-3.088, 7.736, -11.125], [-6.14, 10.438, -10.116], [-9.905, 14.171, -9.996], [-2.099, 9.897, -9.98], [-5.994, 13.586, -9.981], [-1.84, 1.913, -9.902], [-1.968, 5.904, -9.458], [-8.012, 9.992, -8.433], [-4.123, 10.091, -8.417], [-7.956, 14.019, -8.372], [0.129, 1.981, -8.318], [-4.148, 5.942, -8.262], [0.166, 6.058, -8.225], [-8.004, 8.03, -7.055], [-8.018, 12.0, -7.082], [-4.043, 4.01, -6.897], [-4.089, 8.073, -7.087], [0.07, -0.015, -7.022], [0.074, 3.971, -7.003], [-6.012, 12.006, -5.742], [-9.965, 12.0, -5.706], [-2.09, 7.996, -5.714], [-6.027, 8.01, -5.716], [2.06, 3.998, -5.706], [-1.966, 4.012, -5.711], [-6.003, 10.005, -4.164], [-10.005, 10.005, -4.164], [-2.001, 6.003, -4.164], [-6.003, 6.003, -4.164], [-10.005, 14.007, -4.164], [-2.001, 2.001, -4.164], [-4.002, 10.005, -2.616], [-8.004, 10.005, -2.616], [0.0, 6.003, -2.616], [-4.002, 6.003, -2.616], [-8.004, 14.007, -2.616], [0.0, 2.001, -2.616], [-8.004, 8.004, -1.308], [-8.004, 12.006, -1.308], [-4.002, 4.002, -1.308], [-4.002, 8.004, -1.308], [0.0, 0.0, -1.308], [0.0, 4.002, -1.308], [-6.003, 12.006, 0.0], [-10.005, 12.006, 0.0], [-2.001, 8.004, 0.0], [-6.003, 8.004, 0.0], [2.001, 4.002, 0.0], [-2.001, 4.002, 0.0], [-6.003, 10.005, 1.549], [-10.005, 10.005, 1.549], [-2.001, 6.003, 1.549], [-6.003, 6.003, 1.549], [-10.005, 14.007, 1.549], [-2.001, 2.001, 1.549], [-4.002, 10.005, 3.098], [-8.004, 10.005, 3.098], [0.0, 6.003, 3.098], [-4.002, 6.003, 3.098], [-8.004, 14.007, 3.098], [0.0, 2.001, 3.098], [-8.004, 8.004, 4.406], [-8.004, 12.006, 4.406], [-4.002, 4.002, 4.406], [-4.002, 8.004, 4.406], [0.0, 0.0, 4.406], [0.0, 4.002, 4.406], [-6.019, 12.025, 5.744], [-10.006, 11.994, 5.761], [-1.997, 7.971, 5.674], [-6.011, 8.021, 5.691], [2.009, 4.002, 5.746], [-1.986, 3.981, 5.713], [-5.985, 5.987, 7.149], [-1.961, 5.993, 7.226], [-6.074, 10.002, 7.249], [-9.996, 14.01, 7.295], [-1.96, 2.014, 7.292], [-6.098, 14.002, 7.341], [-3.975, 9.908, 8.686], [-4.006, 5.967, 8.714], [0.008, 6.053, 8.804], [-8.044, 9.97, 8.864], [0.041, 1.983, 8.889], [-8.084, 14.077, 9.01], [-4.018, 7.929, 9.98], [-3.959, 11.847, 9.99], [0.076, 4.048, 10.074], [-3.962, 4.052, 10.127], [-8.27, 12.034, 10.197], [3.903, 4.117, 10.388], [-7.036, 10.17, 11.29], [-1.904, 4.216, 11.33], [-5.995, 8.006, 11.315], [1.74, 4.313, 11.735], [-10.088, 11.714, 11.905], [-1.634, 8.308, 11.864], [-5.325, 11.604, 11.866], [-3.164, 6.538, 11.982], [2.061, 2.165, 12.783], [-4.133, 8.852, 12.723], [-7.612, 11.986, 12.887], [-0.93, 5.841, 12.861], [-0.113, 0.498, 12.962], [-5.998, 6.402, 12.984], [-9.436, 9.704, 13.024], [-3.418, 3.828, 13.072], [-7.048, 8.904, 13.732], [-1.038, 2.814, 13.747], [1.162, 4.918, 13.978], [-4.814, 11.062, 14.057], [-1.934, 7.91, 14.24], [-3.88, 6.009, 14.423], [-8.036, 13.918, 14.355], [-10.028, 11.874, 14.575], [-4.895, 8.276, 14.993], [1.058, 2.182, 15.031], [-7.694, 10.936, 15.087], [-1.601, 4.979, 15.066], [-2.884, 10.062, 15.489], [-5.85, 12.944, 15.554], [3.056, 4.014, 15.54], [0.198, 6.954, 15.518], [-7.452, 8.406, 16.342], [-10.716, 11.15, 16.647], [-1.455, 2.393, 16.308], [-4.656, 5.18, 16.53], [-5.471, 10.403, 16.735], [-8.715, 13.16, 16.825], [0.56, 4.364, 16.733], [-2.675, 7.205, 16.749], [-4.958, 7.946, 17.64], [-7.922, 10.894, 17.695], [1.036, 1.929, 17.684], [-1.911, 4.905, 17.655], [-2.83, 10.114, 18.041], [-5.734, 13.01, 18.095], [3.155, 4.108, 18.085], [0.279, 7.011, 18.056], [-5.034, 10.814, 19.144], [-8.01, 13.849, 19.082], [0.966, 4.81, 19.149], [-1.987, 7.862, 19.019], [-7.011, 8.836, 19.113], [-10.019, 11.84, 19.15], [-1.003, 2.836, 19.104], [-3.998, 5.848, 19.068], [-4.195, 8.607, 20.109], [-7.242, 11.654, 20.163], [1.806, 2.604, 20.165], [-1.237, 5.652, 20.114], [-6.074, 6.775, 20.48], [-9.086, 9.778, 20.535], [-0.075, 0.766, 20.536], [-3.073, 3.772, 20.484], [-4.444, 11.433, 21.43], [-7.481, 14.377, 21.436], [1.581, 5.396, 21.44], [-1.452, 8.396, 21.357], [-6.443, 9.432, 21.768], [-9.475, 12.383, 21.826], [-0.42, 3.398, 21.768], [-3.452, 6.393, 21.742], [-4.084, 8.793, 22.639], [-7.089, 11.801, 22.707], [1.949, 2.764, 22.71], [-1.054, 5.757, 22.642], [-6.222, 6.641, 23.014], [-9.243, 9.664, 23.086], [-0.184, 0.599, 23.089], [-3.212, 3.619, 23.012], [-5.028, 10.874, 24.086], [-8.008, 13.854, 24.161], [1.018, 4.803, 24.107], [-2.005, 7.843, 24.015], [-7.029, 8.867, 24.074], [-10.0, 11.856, 24.174], [-0.993, 2.804, 24.07], [-4.0, 5.848, 24.039], [-4.806, 8.088, 25.069], [-7.799, 11.07, 25.196], [1.195, 2.03, 25.228], [-1.766, 5.017, 25.074], [-2.951, 9.931, 25.44], [-5.934, 12.937, 25.556], [3.085, 3.897, 25.58], [0.069, 6.899, 25.435], [-7.576, 8.325, 26.401], [-10.549, 11.296, 26.529], [-1.561, 2.25, 26.382], [-4.618, 5.223, 26.295], [-5.57, 10.335, 26.774], [-8.567, 13.308, 26.872], [0.499, 4.246, 26.858], [-2.597, 7.24, 26.627], [-4.932, 7.981, 27.582], [-7.926, 10.955, 27.761], [1.084, 1.909, 27.756], [-1.904, 4.883, 27.544], [-2.811, 10.106, 28.003], [-5.81, 13.034, 28.182], [3.213, 4.053, 28.214], [0.162, 6.961, 28.011]]}, "structure_relaxed_in_r2scan": {"lattice_angstrom": [[4.002, 4.002, 0.0], [-12.006, 12.006, 0.0], [0.161, 1.986, 43.514]], "species": ["Rh", "Ti", "Rh", "Rh", "Ti", "Ti", "Rh", "Ti", "Rh", "Rh", "Rh", "Ti", "Ti", "Ti", "Ti", "Rh", "P", "P", "P", "P", "Rh", "Rh", "Rh", "Rh", "P", "P", "In", "In", "In", "In", "In", "In", "P", "P", "P", "P", "P", "P", "Ga", "Ga", "Ga", "Ga", "Ga", "Ga", "P", "P", "P", "P", "P", "P", "In", "In", "In", "In", "In", "In", "P", "P", "P", "P", "P", "P", "Ga", "Ga", "Ga", "Ga", "Ga", "Ga", "P", "P", "P", "P", "P", "P", "In", "In", "In", "In", "In", "In", "P", "P", "P", "P", "P", "P", "Ga", "Ga", "Ga", "Ga", "Ga", "Ga", "P", "P", "P", "P", "P", "P", "In", "In", "In", "In", "In", "In", "P", "P", "P", "P", "P", "P", "Ga", "Ga", "Ga", "Ga", "Ga", "Ga", "Rh", "P", "P", "P", "P", "P", "P", "Rh", "Ti", "Ti", "Ti", "Ti", "Rh", "Rh", "Rh", "Rh", "Ti", "Ti", "Rh", "Rh", "Rh", "Ti", "Rh", "Ti", "Rh", "Rh", "Rh", "Rh", "Ti", "Ti", "Ti", "Ti", "Rh", "Rh", "Rh", "Rh", "Rh", "Rh", "Rh", "Rh", "Ti", "Ti", "Ti", "Ti", "Rh", "Rh", "Rh", "Rh", "Ti", "Ti", "Ti", "Ti", "Rh", "Rh", "Rh", "Rh", "Rh", "Rh", "Rh", "Rh", "Ti", "Ti", "Ti", "Ti", "Rh", "Rh", "Rh", "Rh", "Rh", "Rh", "Rh", "Rh", "Ti", "Ti", "Ti", "Ti", "Rh", "Rh", "Rh", "Rh", "Rh", "Rh", "Rh", "Rh", "Ti", "Ti", "Ti", "Ti", "Rh", "Rh", "Rh", "Rh", "Ti", "Ti", "Ti", "Ti", "Rh", "Rh", "Rh", "Rh", "Rh", "Rh", "Rh", "Rh", "Ti", "Ti", "Ti", "Ti", "Rh", "Rh", "Rh", "Rh"], "cartesian_positions_angstrom": [[-0.171, 7.848, -14.674], [-2.184, 5.839, -14.671], [2.653, 4.83, -14.505], [-3.151, 10.83, -14.431], [-8.158, 11.937, -14.354], [-5.16, 8.842, -14.459], [-6.117, 13.793, -14.289], [0.908, 2.882, -14.234], [-4.431, 6.454, -13.441], [-1.562, 3.467, -13.379], [-7.517, 9.466, -13.235], [-2.22, 8.698, -13.139], [0.441, 5.81, -13.056], [-7.933, 14.803, -12.853], [-5.397, 11.438, -12.861], [-9.996, 13.247, -12.513], [-0.32, 1.332, -12.572], [-9.425, 10.93, -12.32], [-3.693, 4.28, -12.45], [-6.857, 7.396, -12.204], [-2.078, 5.858, -12.08], [-5.049, 8.726, -11.978], [-7.437, 12.068, -11.774], [1.887, 4.124, -11.838], [-0.541, 4.151, -11.35], [-3.102, 7.753, -11.133], [-6.082, 10.368, -10.082], [-9.891, 14.195, -9.988], [-2.09, 9.924, -10.011], [-6.036, 13.566, -10.004], [-1.812, 1.888, -9.894], [-1.932, 5.885, -9.469], [-8.029, 9.988, -8.44], [-4.086, 10.08, -8.396], [-7.956, 14.042, -8.338], [0.148, 1.99, -8.301], [-4.13, 5.955, -8.285], [0.189, 6.07, -8.22], [-8.014, 8.035, -7.05], [-8.021, 12.002, -7.089], [-4.032, 4.027, -6.906], [-4.071, 8.068, -7.082], [0.066, -0.005, -7.006], [0.077, 3.984, -7.001], [-6.019, 12.004, -5.734], [-9.965, 12.003, -5.698], [-2.075, 7.998, -5.71], [-6.027, 8.013, -5.718], [2.056, 4.003, -5.692], [-1.964, 4.019, -5.707], [-6.003, 10.005, -4.164], [-10.005, 10.005, -4.164], [-2.001, 6.003, -4.164], [-6.003, 6.003, -4.164], [-10.005, 14.007, -4.164], [-2.001, 2.001, -4.164], [-4.002, 10.005, -2.616], [-8.004, 10.005, -2.616], [0.0, 6.003, -2.616], [-4.002, 6.003, -2.616], [-8.004, 14.007, -2.616], [0.0, 2.001, -2.616], [-8.004, 8.004, -1.308], [-8.004, 12.006, -1.308], [-4.002, 4.002, -1.308], [-4.002, 8.004, -1.308], [0.0, 0.0, -1.308], [0.0, 4.002, -1.308], [-6.003, 12.006, 0.0], [-10.005, 12.006, 0.0], [-2.001, 8.004, 0.0], [-6.003, 8.004, 0.0], [2.001, 4.002, 0.0], [-2.001, 4.002, 0.0], [-6.003, 10.005, 1.549], [-10.005, 10.005, 1.549], [-2.001, 6.003, 1.549], [-6.003, 6.003, 1.549], [-10.005, 14.007, 1.549], [-2.001, 2.001, 1.549], [-4.002, 10.005, 3.098], [-8.004, 10.005, 3.098], [0.0, 6.003, 3.098], [-4.002, 6.003, 3.098], [-8.004, 14.007, 3.098], [0.0, 2.001, 3.098], [-8.004, 8.004, 4.406], [-8.004, 12.006, 4.406], [-4.002, 4.002, 4.406], [-4.002, 8.004, 4.406], [0.0, 0.0, 4.406], [0.0, 4.002, 4.406], [-6.019, 12.022, 5.735], [-10.004, 12.005, 5.759], [-2.001, 7.977, 5.668], [-6.012, 8.025, 5.69], [2.007, 4.005, 5.743], [-1.985, 3.988, 5.71], [-6.023, 5.989, 7.148], [-1.957, 6.0, 7.224], [-6.066, 10.005, 7.261], [-9.972, 14.016, 7.313], [-1.952, 2.015, 7.295], [-6.098, 14.002, 7.331], [-3.981, 9.894, 8.719], [-4.024, 5.969, 8.671], [0.016, 6.07, 8.805], [-8.053, 9.975, 8.858], [0.045, 2.0, 8.899], [-8.054, 14.076, 9.027], [-4.02, 7.891, 10.002], [-3.969, 11.859, 10.012], [0.061, 4.07, 10.075], [-3.972, 4.086, 10.112], [-8.236, 12.008, 10.217], [3.962, 4.124, 10.396], [-7.009, 10.144, 11.353], [-1.928, 4.257, 11.339], [-6.005, 7.989, 11.338], [1.721, 4.344, 11.752], [-10.071, 11.733, 11.976], [-1.618, 8.31, 11.859], [-5.354, 11.603, 11.89], [-3.144, 6.55, 12.029], [2.046, 2.188, 12.768], [-4.147, 8.857, 12.714], [-7.631, 12.082, 12.908], [-0.866, 5.833, 12.851], [-0.155, 0.461, 12.907], [-5.993, 6.363, 12.977], [-9.407, 9.708, 13.036], [-3.428, 3.88, 13.118], [-7.052, 8.909, 13.755], [-1.094, 2.787, 13.722], [1.167, 4.849, 13.979], [-4.854, 11.118, 14.073], [-1.945, 7.913, 14.234], [-3.878, 6.036, 14.498], [-7.984, 14.006, 14.316], [-9.963, 11.966, 14.617], [-4.878, 8.314, 14.987], [1.037, 2.213, 15.019], [-7.682, 10.92, 15.104], [-1.575, 5.0, 15.066], [-2.864, 10.053, 15.515], [-5.868, 12.982, 15.578], [3.095, 4.034, 15.572], [0.19, 6.971, 15.561], [-7.433, 8.412, 16.366], [-10.685, 11.174, 16.654], [-1.431, 2.419, 16.324], [-4.675, 5.146, 16.548], [-5.468, 10.428, 16.735], [-8.671, 13.195, 16.785], [0.602, 4.384, 16.729], [-2.711, 7.194, 16.727], [-4.961, 7.968, 17.622], [-7.899, 10.907, 17.679], [1.07, 1.955, 17.652], [-1.866, 4.902, 17.637], [-2.843, 10.146, 18.046], [-5.706, 13.005, 18.093], [3.164, 4.147, 18.083], [0.335, 7.0, 18.069], [-5.088, 10.76, 19.197], [-7.969, 13.887, 19.058], [0.927, 4.755, 19.215], [-1.95, 7.886, 18.977], [-7.05, 8.809, 19.123], [-9.987, 11.87, 19.133], [-1.017, 2.804, 19.115], [-3.988, 5.848, 19.061], [-4.223, 8.534, 20.106], [-7.304, 11.625, 20.171], [1.781, 2.543, 20.17], [-1.295, 5.623, 20.114], [-6.109, 6.748, 20.493], [-9.117, 9.75, 20.546], [-0.096, 0.735, 20.55], [-3.086, 3.734, 20.504], [-4.49, 11.395, 21.443], [-7.532, 14.326, 21.437], [1.549, 5.348, 21.468], [-1.485, 8.356, 21.345], [-6.473, 9.388, 21.755], [-9.532, 12.326, 21.816], [-0.457, 3.368, 21.756], [-3.487, 6.351, 21.743], [-4.104, 8.772, 22.624], [-7.12, 11.778, 22.692], [1.926, 2.729, 22.703], [-1.067, 5.734, 22.636], [-6.258, 6.595, 23.01], [-9.286, 9.636, 23.078], [-0.214, 0.557, 23.084], [-3.253, 3.591, 23.014], [-5.031, 10.882, 24.088], [-8.002, 13.858, 24.153], [1.027, 4.795, 24.126], [-1.997, 7.85, 24.019], [-7.038, 8.861, 24.056], [-9.985, 11.879, 24.181], [-1.001, 2.786, 24.047], [-3.99, 5.853, 24.052], [-4.795, 8.109, 25.072], [-7.762, 11.102, 25.197], [1.221, 2.074, 25.247], [-1.726, 5.036, 25.08], [-2.94, 9.949, 25.454], [-5.907, 12.982, 25.563], [3.116, 3.906, 25.596], [0.1, 6.904, 25.463], [-7.567, 8.342, 26.416], [-10.488, 11.335, 26.546], [-1.52, 2.28, 26.402], [-4.609, 5.216, 26.314], [-5.547, 10.331, 26.756], [-8.51, 13.359, 26.854], [0.537, 4.289, 26.879], [-2.598, 7.245, 26.634], [-4.941, 7.983, 27.576], [-7.908, 10.965, 27.739], [1.141, 1.94, 27.785], [-1.9, 4.867, 27.545], [-2.804, 10.083, 28.008], [-5.825, 13.034, 28.179], [3.261, 4.09, 28.196], [0.162, 6.953, 28.024]]}}], "notes_on_the_results": {"notes": ["in cells 1 and 2 the two interfaces together are rich in the semiconductor's anions, as the search could choose among a face's endings and add atoms; a real contact with fewer to draw on could have another barrier", "in 1 of its 2 cells the two crystals have mixed, so the interface isn't abrupt: the barrier there is that of the mixed layer found, and not of the contact's own crystal and face, and the interface energy includes the heat of that reaction, as far as this thin cell and short search let it go", "the search could add or remove atoms at the chemical potentials given, as if from a reservoir, and the interface energy includes what that gained; had the two crystals been their only source, with pure elements left over or the alloy's proportions shifted, the same cells would give 0.85 J/m², or less if those elements reacted in turn", "along (001) this ordered alloy is a stack of pure planes, and the search tried only three of each face's four endings, so which parent compound's layer meets the contact, and a surplus of up to a plane, may come from that limit or from only a slight preference"]}, "run_times": ["structure search with the learned potential PET-MAD, 2 runs (191 to 228 atoms): 1,111 to 1,174 s each on 16 vCPUs (AMD EPYC).", "r²SCAN relaxation in our DFT code (191 atoms): 316 s on 16 vCPUs (AMD EPYC).", "r²SCAN single point in our DFT code (191 atoms): 287 s on 60 vCPUs (AMD EPYC).", "r²SCAN relaxation in our DFT code (228 atoms): 239 s on 60 vCPUs (AMD EPYC).", "r²SCAN single point in our DFT code (228 atoms): 225 s on 60 vCPUs (AMD EPYC)."]}